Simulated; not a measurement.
{"formula": "Ag2CdSiS4", "space_group": "Pmn2_1", "property": "core-level shift in X-ray photoemission", "of": {"line": "Cd 3d", "reference": "cadmium, in space group 194"}, "method": {"name": "r²SCAN without spin–orbit coupling, with a core electron taken out of one atom in a supercell of 32 atoms, and the valence electrons relaxed (ΔSCF). Our own script subtracts the reference crystal's result", "program": "VASP 6.6.1, with our DFT code and pydefect 0.10.1 for a charged supercell's images", "known_error": "In our tests on 31 lines of mostly covalent crystals with a gap and no oxygen or halogen, it missed the measured shifts by 0.3 eV on average, usually too high, and by about 0.9 in diamond, AlN and ZnS, while in ionic oxides most shifts were about 1 eV too high."}, "notes": ["The hole leaves the supercell charged. The screening part includes a correction of +0.40 eV for its periodic images, with the electrons' permittivity of 5.6 to 6.0 that our DFT code gives in r²SCAN.", "Counted from the valence band's top, as the known error's measurements of such crystals are too, a shift tells as much of that top as of the atom's charge. Counted from the Fermi level, as most spectra are, the line would lie higher by up to that top's real distance from the conduction band. The top is r²SCAN's, whose error differs between kinds of state, so a small shift between two crystals with unlike tops may be the functional's.", "A positive shift is a higher binding energy than the reference's. The initial-state part is from the level's depth in the ground state, and the screening part is positive where the hole is screened less well than in the reference. Satellites, vibrations and surfaces are left out.", "The level's depth is from the crystal's own cell, and the screening part from two runs of the supercell with the same settings, with the hole and without. There the hole's atom is a species of its own, and the others may have softer PAW files.", "The reference was calculated at its measured structure.", "The remaining notes are on the crystal's structure and ground state.", "r²SCAN puts Cu's and Ag's filled d levels too high, so such a compound's gap is typically 0.6 to 1.1 eV too narrow, and can close."], "structure": {"cell": {"a": 7.649, "b": 7.043, "c": 6.607}, "sites": [["Ag", "4b", 0.2397, 0.1732, 0], ["Cd", "2a", 0, 0.3631, 0.4813], ["Si", "2a", 0, 0.6766, 0.9833], ["S", "2a", 0, 0.3945, 0.8677], ["S", "2a", 0, 0.6814, 0.3056], ["S", "4b", 0.2263, 0.828, 0.8799]], "relaxed_in": "r²SCAN", "starting_structure": "a calculated one from the Materials Cloud three-dimensional crystals database, as copied in the data set Massive Atomic Diversity"}, "values": {"binding_energy_from_the_valence_band_top_eV": 404.92, "binding_energy_shift_eV": -0.28, "initial_state_part_eV": -1.41, "screening_part_eV": 1.13, "counted_from": "the valence band's top", "reference_counted_from": "the Fermi level"}, "ground_state": {"method": "r²SCAN", "program": "our DFT code", "energy_above_hull_meV_per_atom": 0, "magnetic_order": "none"}, "run_times": {"this_property": ["Our DFT code, r²SCAN DFPT permittivity and Born charges with their ground state (16 atoms, 54 k-points, 54-point k-mesh for the density and further k-points of its own for the field's response): 47 s on 16 vCPUs (AMD EPYC).", "pydefect, image-charge correction: 2 s on 4 vCPUs (AMD EPYC).", "Its runs, timed or not, include those on its reference."]}}